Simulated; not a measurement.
{"formula": "Bi3ScS6", "space_group": "R-3", "property": "surface energy and band edges", "of": {"face": "(1 1 -2 0)", "termination": "Bi, with S at 0.63 Å beneath it as cut"}, "method": {"name": "r²SCAN+rVV10 on a slab, with HSE06 for the band edges that are marked so", "program": "dft", "known_error": "In our tests on ten faces, ionisation energies were on average 0.4 eV off in HSE06 and 0.8 in r²SCAN, and up to 1.1 and 1.7 too low (MgO), and seven faces' affinities 0.3 and 0.4 eV off on average, and up to 0.9 and 1.2; the surface energy is untested."}, "notes": ["The cut breaks 13.5 Bi–S (2.84 to 2.99 Å) bonds per nm², for the two new faces together.", "The slab is bare and stoichiometric. A learned potential (PET-OMat) chose its cut and starting positions, from which r²SCAN+rVV10 relaxed it, with its middle held. A reconstruction may have been missed.", "The remaining notes are on the crystal's structure and ground state.", "Without spin–orbit coupling, the gap in r²SCAN+rVV10 of a compound of Pb, Bi or Po can be far wider than the real one, as it is in PbTe and Bi₂Te₃.", "With spin–orbit coupling a gap in r²SCAN+rVV10 is usually too narrow, so it needn't be nearer the real one than the gap without."], "values": {"surface_energy_J_per_m2": 0.42, "ionisation_energy_eV": 5.6, "electron_affinity_eV": 3.67, "ionisation_energy_hse06_eV": 5.84, "electron_affinity_hse06_eV": 3.5, "gap_at_face_eV": 1.93, "tensile_surface_stress_averaged_over_directions_N_per_m": 0.4, "outer_atoms_move_out_from_slab_middle_A": {"Bi": -0.25}}, "structure": {"cell": {"a": 11.742, "c": 13.084}, "sites": [["Bi", "18f", 0.0562, 0.2656, 0.1986], ["Sc", "3a", 0, 0, 0], ["Sc", "3b", 0, 0, 0.5], ["S", "18f", 0.0297, 0.1985, 0.3957], ["S", "18f", 0.0323, 0.1896, 0.8828]], "relaxed_in": "r²SCAN+rVV10", "starting_structure": "a calculated one from the Alexandria database", "slab": {"atoms": 60, "thickness_A": 17.6, "surface_cell": {"a": 8.06, "b": 11.05, "gamma": 95.1}}}, "ground_state": {"method": "r²SCAN+rVV10", "program": "dft", "energy_above_hull_meV_per_atom": 62, "magnetic_order": "none"}, "notes_on_the_results": {"notes": ["The values leave out spin–orbit coupling, which takes the crystal's gap from 1.93 to 1.43 eV, and can move both band edges."]}, "run_times": {"this_property": ["The learned potential PET-OMat, first guess at the structure, which DFT may not use (20 atoms): 7 s on 4 vCPUs (Intel Xeon).", "The learned potential PET-OMat, screening and relaxations of candidate slabs, 4 runs (at most 128 atoms): from 99 s (1 face) to 9.6 min (14 faces) on 16 vCPUs, summing to 15 min.", "r²SCAN+rVV10 relaxation in a fixed cell (40 atoms, 4 k-points, cell with vacuum, 6 steps): 98 s on 4 vCPUs (Intel Xeon 6975P-C).", "r²SCAN+rVV10 relaxation in a fixed cell, 7 runs (cell with vacuum): from 58 s (60 atoms, 4 k-points, 6 steps) to 5.0 min (160 atoms, 2 k-points, 9 steps) on 16 vCPUs (AMD EPYC), summing to 18 min.", "r²SCAN+rVV10 single point, 4 runs: from 9 s (20 atoms, 30 k-points) to 24 s (40 atoms, 6 k-points, cell with vacuum) on 4 vCPUs, summing to 64 s.", "r²SCAN+rVV10 single point, 16 runs: from 16 s (40 atoms, 4 k-points, cell with vacuum) to 4.1 min (160 atoms, 4 k-points, cell with vacuum) on 16 vCPUs (AMD EPYC), summing to 25 min.", "r²SCAN+rVV10 single point with band energies, 4 runs (cell with vacuum): from 63 s (60 atoms, 6 k-points, bands at 17 k-points) to 5.7 min (160 atoms, 4 k-points, bands at 10 k-points) on 16 vCPUs (AMD EPYC), summing to 16 min.", "r²SCAN+rVV10 single point with band energies (20 atoms, 3×3×3 k-mesh, bands at 1 k-point): 11 s on 4 vCPUs (AMD EPYC).", "HSE06 single point with band energies (20 atoms, 3×3×3 k-mesh, bands at 3 k-points): 39 s on 16 vCPUs (AMD EPYC).", "HSE06 single point (40 atoms, 4 k-points, cell with vacuum): 14 min on 16 vCPUs (AMD EPYC).", "HSE06 single point, 2 runs (100 atoms, cell with vacuum): 9.9 min (1 k-point) and 2.6 h (2 k-points) on 32 vCPUs.", "Together these used 113 vCPU-hours.", "These runs were for 6 cuts of its faces together."]}}